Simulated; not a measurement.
{"formula": "Fe6NiGe6", "space_group": "Immm", "property": "altermagnetism and spin splitting", "method": {"name": "r²SCAN", "program": "dft", "known_error": "Its classing of a given order agreed with a second analysis for all 137 antiferromagnets in our tests, so it is as sure as the calculated order and structure."}, "notes": ["These values belong to the calculated collinear order, which may well not be the real one, and another order would have others.", "The remaining notes are on the crystal's structure and ground state.", "r²SCAN puts the magnetic metals Cr, Fe and Co too low in energy beside many of their compounds, so one that has been made can seem unstable, most of all where that element is among its competing phases.", "r²SCAN can give a metal moments that are too large, or that the real one lacks, and can choose the wrong order."], "structure": {"cell": {"a": 5.014, "b": 8.05, "c": 8.641}, "sites": [["Fe", "4g", 0, 0.2583, 0], ["Fe", "8k", 0.25, 0.25, 0.25], ["Ni", "2b", 0, 0.5, 0.5], ["Ge", "4h", 0, 0.1678, 0.5], ["Ge", "4i", 0, 0, 0.155], ["Ge", "4j", 0.5, 0, 0.3158]], "relaxed_in": "r²SCAN", "starting_structure": "a calculated one from the Alexandria database"}, "values": {"is_altermagnet": false, "largest_spin_moment_within_a_sphere_μB": 2.41, "best_other_order_less_best_altermagnet_meV_per_magnetic_atom": -97}, "ground_state": {"method": "r²SCAN", "program": "dft", "energy_above_hull_meV_per_atom": 120, "magnetic_order": "antiferromagnetic"}, "notes_on_the_results": {"notes": ["In the calculated order, spins are parallel out to 2.51 Å, and opposed in all of the Fe1–Fe1 pairs at 3.89 Å and in all of the Fe2–Fe2 pairs at 4.03 Å. An element's sites are numbered as they come in the structure. The real crystal's pattern can be another.", "It isn't an altermagnet, since a translation takes one spin's atoms to the other's, which makes the two spins' bands the same at every k-point. Of the orders that were searched, the best altermagnet lies 97 meV per Fe higher. That compares the best order of each sort on the structure and k-points of the search's rougher runs, and so leaves out what each gains by relaxing."]}}